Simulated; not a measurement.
{"formula": "Sr3Se2S", "space_group": "P-3m1", "property": "orbital make-up of the electronic states", "method": {"name": "r²SCAN+rVV10, with Löwdin's projections of the states", "program": "our DFT code", "known_error": "In our tests on 61 crystals, our DFT code and VASP agreed within 0.05 eV on a centre and 1 point on a share nine times in ten, but another choice of orbitals often changes a share by 10 to 60% of itself, and typically moves a centre by 0.1 eV, or by 0.3 for an early metal's d and 0.7 for a metal's p."}, "notes": ["Our DFT code projects the states on free atoms' orbitals, made orthogonal by Löwdin's method, and our own script averages over energy, so counts and shares are approximate.", "A shell's centre is the mean energy of the middle 80% of its filled states, over all its element's atoms, and its marks are the means around their 10% and 90% points. Its count includes its share of the bonds, so a formally empty shell has one too.", "Energies are from the valence-band top, and states are counted down to −17 eV. A shell may have gaps between its marks, so its centre is a mean and needn't be a level. Weight in a distant band can pull a mark far out, and the centre too.", "The shares of the highest filled and the lowest empty state are means over any states that are degenerate with them. Those within 0.3 eV can differ, since a flatter band nearby can outweigh that state.", "The rest of the states lies in shells that aren't named, such as most elements' outer s, or in no orbital, as between the atoms. Most metals' empty p shells aren't projected on, so their neighbours' counts and shares take in part of that weight.", "The empty d shell of Sr is projected on for the shares, and not for the counts.", "The d shell of Sr is wide enough to take in part of the neighbours' states, so its weight in the filled states can be too high.", "These states are calculated without spin–orbit coupling, which would split Se 4p.", "The remaining notes are on the crystal's structure and ground state.", "The gap in r²SCAN+rVV10 is typically 20 to 30% too narrow, by our tests."], "structure": {"cell": {"a": 4.359, "c": 10.686}, "sites": [["Sr", "1a", 0, 0, 0], ["Sr", "2d", "1/3", "2/3", 0.3406], ["Se", "2d", "1/3", "2/3", 0.8297], ["S", "1b", 0, 0, 0.5]], "relaxed_in": "r²SCAN+rVV10", "starting_structure": "a calculated one from the Open Quantum Materials Database"}, "values": {"filled_shells": {"Se 4p": {"electrons_per_atom": 5.5, "centre_eV": -1.12, "lower_mark_eV": -2.1, "upper_mark_eV": -0.5}, "S 3p": {"electrons_per_atom": 5.5, "centre_eV": -1.42, "lower_mark_eV": -2.2, "upper_mark_eV": -0.8}}, "shares_within_0.3_eV_of_the_valence_band_top_percent": {"Se 4p": 77, "S 3p": 15, "Sr 4d": 6, "the rest": 1}, "shares_within_0.3_eV_of_the_conduction_band_bottom_percent": {"Sr 4d": 95, "Se 4p": 2, "S 3p": 1, "the rest": 3}, "shares_of_the_highest_filled_state_percent": {"Se 4p": 81, "S 3p": 16, "Sr 4d": 1, "the rest": 1}, "shares_of_the_lowest_empty_state_percent": {"Sr 4d": 98, "the rest": 2}}, "ground_state": {"method": "r²SCAN+rVV10", "program": "our DFT code", "energy_above_hull_meV_per_atom": 5, "magnetic_order": "none"}, "run_times": {"this_property": ["Our DFT code, r²SCAN+rVV10 single point with density of states, 2 runs (6 atoms, 147 k-points, 1,350-point k-mesh for the density of states): 9 to 13 s each on 16 vCPUs (AMD EPYC).", "Of these, the runs added for the analysis of the shells (methods run: r²SCAN+rVV10) used 2.4 vCPU-minutes.", "Of these, the runs added for the analysis of the band edges (methods run: r²SCAN+rVV10) used 3.5 vCPU-minutes.", "A calculation may also rest on runs that weren't added for it."]}}